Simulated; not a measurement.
{"formula": "Rb6H5Cl", "space_group": "C2/m", "property": "spin–orbit splittings at the band edges", "method": {"name": "r²SCAN with spin–orbit coupling", "program": "dft", "known_error": "In our tests on 11 semiconductors with no atom heavier than tellurium, r²SCAN's split-off energies were typically 5% under the measured ones (in Carrier and Wei, arXiv:cond-mat/0403409), while its gaps are usually too narrow, and its spin splittings have had only one test against measurement (Sakano et al., arXiv:1205.3005)."}, "notes": ["The bands, and so the gap, were made self-consistent with spin–orbit coupling, with no atom moved.", "The crystal has an inversion, which with time reversal keeps every level twofold, so no band's spins are split.", "Coordinates of k are in the reciprocal axes of the conventional cell.", "The remaining notes are on the crystal's structure and ground state.", "The gap in r²SCAN+rVV10 is typically 20 to 30% too narrow, by our tests."], "structure": {"cell": {"a": 7.457, "b": 12.915, "c": 7.444, "beta": 109.5}, "sites": [["Rb", "4i", 0.2385, 0, 0.7641], ["Rb", "8j", 0.2377, 0.1756, 0.2443], ["H", "2a", 0, 0, 0], ["H", "4g", 0, 0.3351, 0], ["H", "4h", 0, 0.1671, 0.5], ["Cl", "2d", 0, 0.5, 0.5]], "relaxed_in": "r²SCAN+rVV10", "starting_structure": "a calculated one from the Alexandria database"}, "values": {"r²SCAN_gap_without_the_coupling_eV": 3.8, "r²SCAN_gap_with_the_coupling_eV": 3.8, "valence_top_at": "Γ", "conduction_bottom_at": "zone-boundary point k = (0, 1, 0)", "valence_spin_splitting_meV": 0, "valence_spin_splitting_coefficient_α_eV_Å": 0, "conduction_spin_splitting_meV": 0, "conduction_spin_splitting_coefficient_α_eV_Å": 0}, "ground_state": {"method": "r²SCAN+rVV10", "program": "dft", "energy_above_hull_meV_per_atom": 11, "magnetic_order": "none"}, "notes_on_the_results": {"notes": ["Without the coupling, neither edge is a threefold level that lies clear of the other bands, so no split-off energy is given."]}, "run_times": {"this_property": ["r²SCAN single point, 2 runs (12 atoms): 6 s (3×3×3 k-mesh) and 14 s (5×5×5 k-mesh) on 4 vCPUs.", "r²SCAN single point with band energies (12 atoms, 3×3×3 k-mesh, bands at 76 k-points): 5 s on 16 vCPUs (Intel Xeon).", "r²SCAN single point with band energies (12 atoms, 3×3×3 k-mesh, bands at 18 k-points): 8 s on 4 vCPUs (AMD EPYC).", "r²SCAN+SOC single point with band energies (12 atoms, 3×3×3 k-mesh, with a search for the band edges over many further k-points): 7 s on 16 vCPUs (Intel Xeon).", "Together these used 5.1 vCPU-minutes."]}}